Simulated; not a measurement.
{"formula": "LaNiRhSn2", "space_group": "P4/nmm", "property": "band gap", "method": {"name": "HSE06, without phonons or spin–orbit coupling", "program": "dft", "known_error": "In our tests HSE06 closed several narrow gaps, of up to 0.3 eV, and an optical one of 0.75 eV. A zero can also be false where the real crystal has a lower symmetry."}, "structure": {"origin_choice": 2, "cell": {"a": 4.549, "c": 10.272}, "sites": [["La", "2c", 0.25, 0.25, 0.2394], ["Ni", "2a", 0.75, 0.25, 0], ["Rh", "2c", 0.25, 0.25, 0.6329], ["Sn", "2b", 0.75, 0.25, 0.5], ["Sn", "2c", 0.25, 0.25, 0.8862]], "relaxed_in": "r²SCAN", "starting_structure": "a calculated one from the Open Quantum Materials Database"}, "values": {"band_gap_eV": 0.0, "band_gap_with_spin_orbit_eV": null}, "ground_state": {"method": "r²SCAN", "program": "dft", "energy_above_hull_meV_per_atom": 36, "band_gap_eV": 0.0, "band_gap_with_spin_orbit_eV": 0.0, "magnetic_order": "none"}, "notes_on_the_results": {"notes": ["HSE06 with spin–orbit coupling wasn't run, since so plain a metal would have no gap with it either.", "The remaining notes are on the crystal's structure and ground state.", "The crystal lies 36 meV per atom above another structure of this formula, one from OQMD in space group P4/nmm too but with its atoms arranged differently."]}, "run_times": {"this_property": ["HSE06 single point with band energies (10 atoms, 72 k-points, bands at 6 k-points): 82 s on 16 vCPUs (Intel Xeon)."]}}